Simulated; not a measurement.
{"what": "The least recoil energy that knocks Cl off a surface, as in sputtering and in the ion step of plasma atomic layer etching", "surface": "Mo(110), with half a layer of O in threefold hollows (2×1), then modified (added Cl: 8 in the cell, or 7.2 per nm²)", "kick": "It's given to the Cl atom, along the outward normal.", "series": "Other records change the material, its ending, the modifier, its coverage, the kicked atoms or the angle.", "method": "Born–Oppenheimer molecular dynamics in plane-wave PAW DFT, with r²SCAN in VASP, a cutoff of 400 eV and no dipole correction. It has a shifted 2×2 mesh, Gaussian smearing of 0.2 eV, whose free energy it follows, and the PAW files Cl, Mo and O.", "search": "The kicked atoms are given one common velocity, and the rest start still, at 0 K. Velocity Verlet moves them on VASP's forces, with no thermostat and a time step that keeps each move under about 0.1 Å. As bonds stretch, the electrons are solved again from spin-polarised starts, and a lower state is taken. A trial near the threshold then goes back to about where that state became the lower. The energy that it still gains is added to the outward motion of the kicked atoms and their ligands. A trial ends once the leading atom has turned back, or has come clear, with whatever it carries, by 2.5 Å more than the covalent radii's sum and at least 4 Å, or by 0.8 Å less once it's over the whole slab and pulled by under 0.2 eV/Å. One that does neither in 1.6 ps or 700 steps, or that nears the slab's next image, counts as not leaving. One that is clear counts as leaving if it has energy to spare. That is its kinetic energy along the normal, less the binding that remains and the numerical drift of the total energy, of which a hot molecule, or one with atoms that weren't kicked, is charged only its rise's share. The binding comes from the slab and the fragment calculated apart, each neutral and as it stands. Kicks are tried until one that takes it off and one that doesn't lie within 6%. That assumes that a stronger kick never does less, which can fail where the atom runs into others or can take them with it. Where that seemed likely, a weaker kick was tried too.", "limits": "This is one site and one direction, and counts only the first flight. What leaves is taken to be neutral, and the electrons stay in their lowest state that was found. Their total spin is free to change, which a real flight may be too quick for, and would then cost more. There are no vibrations, which would spread the threshold, and no spin–orbit coupling, which would lower it for a heavy open-shell atom. It isn't the ion energy at which sputtering begins, since an ion passes on only part of its energy, and that has to be turned outwards.", "check_against_measurements": "Three thresholds in r²SCAN were checked against electron-beam damage. A threshold's largest part is the energy to free an atom, which was checked by 24 elements' cohesive energies, without zero-point or spin–orbit terms. In r²SCAN those are a mean of 0.36 eV (6%) off, and the differences between elements 0.51 eV (25%), of which 94% have the right sign. The three thresholds meet the marks that were set beforehand, but those differences miss theirs, of 20%, so a comparison between elemental solids is rough. Its bonds to other elements weren't checked.", "slab": "Mo₆₄Cl₈O₈, over 112 Å². The slab was cut from the bulk crystal, with 4 atomic layers. The lowest 2 are held at the bulk's places. Of the surface before its modification: The pattern of O is borrowed from W(110). The modified layer is the lowest, in r²SCAN+rVV10 in our DFT code, of those that learned potentials proposed after 13,586 trial structures. A plasma leaves a layer that is less ordered, and often thicker. Its lattice is r²SCAN+rVV10's, from our DFT code. Its free atoms were relaxed in r²SCAN in VASP, to a largest force of 0.03 eV/Å.", "threshold_in_r²SCAN": {"eV": 3.23, "between_eV": [3.144, 3.317], "found": "where the spare energy vanishes, by interpolation", "the_Cl_leaves_just_above_it_as": "Cl", "ratio_to_the_frozen_removal_energy": 1.06}, "doubts": ["Some of these results are doubtful; see the notes after them."], "the_kicked_atoms": {"about": "In r²SCAN, before the kick. Bonds are judged by distance, up to 1.25 times the covalent radii's sum, but none is counted between a compound's cations, and only one for an H on a non-metal. Bader's charges scatter by about 0.1 e between like atoms.", "kicked_mass_Da": 35.5, "depth_of_the_Cl_under_the_highest_atom_Å": 0.0, "bonds_to_the_rest_Å": {"Cl–Mo": [2.46, 2.6, 2.81]}, "Bader_charges_e": {"the_kicked_Cl": -0.47, "mean_of_the_atoms_that_hold_it": {"Mo": 0.7}}}, "frozen_removal_energy": {"about": "The energy to take the kicked atoms far away with every atom frozen, theirs and the slab's, as single points on the r²SCAN structure. The slab and the free atoms are each neutral, and each the lowest that a few starting spins led to. The other methods start from r²SCAN's electronic states, and only rVV10 has long-range dispersion. Nothing relaxes, so it's more than a desorption energy.", "eV": {"r²SCAN": 3.04, "r²SCAN+rVV10": 3.28, "PBEsol": 3.39, "RPBE": 2.45}, "the_methods": "agree that it costs energy", "spread_eV": 0.93, "spread_%_of_r²SCAN's": 30.7, "moments_in_r²SCAN_μB": {"free Cl": 1, "the slab that is left": 0.0}}, "trials_in_r²SCAN": [{"kick_eV": 3.144, "outcome": "Cl comes clear, but would fall back", "after_fs": 90, "steps_calculated": 33, "highest_rise_Å": 2.47, "kinetic_energy_along_the_normal_eV": 0.58, "binding_that_remains_eV": 0.68, "spare_eV": -0.1, "gained_by_changes_of_spin_state_eV": 0.01, "drift_of_the_total_energy_%_of_the_kick": 0.3}, {"kick_eV": 3.317, "outcome": "Cl leaves", "after_fs": 103, "steps_calculated": 38, "highest_rise_Å": 2.86, "kinetic_energy_along_the_normal_eV": 0.65, "binding_that_remains_eV": 0.56, "spare_eV": 0.11, "gained_by_changes_of_spin_state_eV": 0.01, "drift_of_the_total_energy_%_of_the_kick": -0.7}, {"kick_eV": 4.559, "outcome": "Cl leaves", "after_fs": 75, "steps_calculated": 34, "highest_rise_Å": 2.9, "kinetic_energy_along_the_normal_eV": 1.91, "binding_that_remains_eV": 0.55, "spare_eV": 1.41, "gained_by_changes_of_spin_state_eV": 0.05, "drift_of_the_total_energy_%_of_the_kick": -1.2}], "the_slowest_flight_that_left": {"about": "In r²SCAN, after the kick of 3.317 eV. The rise, the kinetic energy and the pull are along the normal, for the centre of mass of the kicked atoms with any ligands that hung on them, less any that have broken away. Their moment is that within the PAW spheres, which hold only part of it.", "columns": ["fs", "rise_Å", "kinetic_energy_eV", "the_cell's_potential_energy_eV", "pull_back_eV_per_Å", "moment_μB"], "rows": [[13.99, 0.57, 2.72, 0.57, 1.52, 0.0], [26.3, 1.02, 2.06, 1.16, 1.43, 0.0], [43.5, 1.54, 1.4, 1.73, 1.07, 0.0], [64.5, 2.06, 0.95, 2.15, 0.67, 0.0], [85.5, 2.51, 0.75, 2.35, 0.33, 0.33]], "hardest_pull_eV_per_Å": 1.53, "at_a_rise_of_Å": 0.66, "as_Cl_comes_clear": {"angle_from_the_normal_deg": 17, "kinetic_energy_of_its_sideways_motion_eV": 0.06, "kinetic_energy_of_the_slab_eV": 0.17, "largest_move_of_an_atom_of_the_slab_Å": 0.29}}, "least_energy_of_a_particle_that_could_give_the_kick": {"about": "By the kinematics of one elastic head-on collision, from the r²SCAN threshold. They hold only for one direct hit from behind the atom, as by an electron that has crossed a thin foil, and aren't thresholds for a plasma's ions.", "an_ion_eV": {"He": 8.86, "Ne": 3.49, "Ar": 3.24, "Kr": 3.86, "Xe": 4.82}, "an_electron_keV": 49.8}, "tests_of_the_method": {"The frozen removal energy in r²SCAN on a Γ-centred 3×3 mesh": {"eV": 3.05, "difference_eV": 0.01, "difference_%": 0.3}}, "structure": {"about": "In Å, with atoms counted from 0.", "cell": [[10.891, 0.0, 0.0], [-3.63, 10.268, 0.0], [0.0, 0.0, 22.8]], "symbols": ["Mo", "Mo", "Mo", "Mo", "Mo", "Mo", "Mo", "Mo", "Mo", "Mo", "Mo", "Mo", "Mo", "Mo", "Mo", "Mo", "Mo", "Mo", "Mo", "Mo", "Mo", "Mo", "Mo", "Mo", "Mo", "Mo", "Mo", "Mo", "Mo", "Mo", "Mo", "Mo", "Mo", "Mo", "Mo", "Mo", "Mo", "Mo", "Mo", "Mo", "O", "O", "Mo", "Mo", "Mo", "Mo", "Mo", "Mo", "Mo", "Mo", "O", "O", "Mo", "Mo", "Mo", "Mo", "Mo", "Mo", "Mo", "Mo", "O", "O", "Mo", "Mo", "Mo", "Mo", "Mo", "Mo", "Mo", "Mo", "O", "O", "Cl", "Cl", "Cl", "Cl", "Cl", "Cl", "Cl", "Cl"], "positions": [[0.908, 1.284, 2.0], [0.0, 3.851, 2.0], [-0.908, 6.418, 2.0], [-1.815, 8.985, 2.0], [3.63, 1.284, 2.0], [2.723, 3.851, 2.0], [1.815, 6.418, 2.0], [0.908, 8.985, 2.0], [6.353, 1.284, 2.0], [5.446, 3.851, 2.0], [4.538, 6.418, 2.0], [3.63, 8.985, 2.0], [9.076, 1.284, 2.0], [8.168, 3.851, 2.0], [7.261, 6.418, 2.0], [6.353, 8.985, 2.0], [1.815, 2.567, 4.223], [0.908, 5.134, 4.223], [0.0, 7.701, 4.223], [2.723, 0.0, 4.223], [4.538, 2.567, 4.223], [3.63, 5.134, 4.223], [2.723, 7.701, 4.223], [5.446, 0.0, 4.223], [7.261, 2.567, 4.223], [6.353, 5.134, 4.223], [5.446, 7.701, 4.223], [8.168, 0.0, 4.223], [-0.908, 2.567, 4.223], [-1.815, 5.134, 4.223], [-2.723, 7.701, 4.223], [0.0, 0.0, 4.223], [2.709, 3.856, 6.484], [1.866, 6.374, 6.454], [5.407, 3.852, 6.412], [4.558, 6.395, 6.495], [3.153, 5.275, 9.011], [3.014, 7.829, 8.709], [6.118, 4.873, 8.655], [5.647, 7.662, 8.545], [7.031, 6.576, 9.574], [3.255, 9.417, 9.912], [0.952, 8.96, 6.474], [0.002, 11.555, 6.433], [3.651, 9.0, 6.443], [2.743, 11.541, 6.461], [1.912, 10.274, 8.709], [0.835, 12.758, 8.644], [4.675, 10.248, 8.722], [3.586, 12.763, 8.605], [4.866, 11.92, 9.865], [0.968, 14.454, 9.758], [8.155, 3.856, 6.484], [7.311, 6.374, 6.454], [10.853, 3.852, 6.412], [10.003, 6.395, 6.495], [8.599, 5.275, 9.011], [8.459, 7.829, 8.709], [11.563, 4.873, 8.655], [11.092, 7.662, 8.545], [12.477, 6.576, 9.574], [8.7, 9.417, 9.912], [6.397, 8.96, 6.474], [5.448, 11.555, 6.433], [9.096, 9.0, 6.443], [8.188, 11.541, 6.461], [7.358, 10.274, 8.709], [6.281, 12.758, 8.644], [10.12, 10.248, 8.722], [9.032, 12.763, 8.605], [10.311, 11.92, 9.865], [6.413, 14.454, 9.758], [4.156, 6.818, 10.709], [2.116, 11.921, 10.56], [5.968, 9.28, 10.577], [11.414, 9.28, 10.577], [9.601, 6.818, 10.709], [7.35, 4.199, 10.842], [1.905, 4.199, 10.841], [7.561, 11.921, 10.56]], "held_atoms": [0, 1, 2, 3, 4, 5, 6, 7, 8, 9, 10, 11, 12, 13, 14, 15, 16, 17, 18, 19, 20, 21, 22, 23, 24, 25, 26, 27, 28, 29, 30, 31], "kicked_atoms": [77], "direction_of_the_kick": [0, 0, 1], "moves_of_over_0.2_Å_by_the_end_of_the_trial_at_3.317_eV": {"O 40": [-0.02, -0.17, 0.15], "Cl 73": [0.14, 0.25, 0.03], "Cl 77": [0.24, 0.38, 2.86]}}, "notes_on_the_results": {"doubts": ["At 3.144 eV much binding remained where the trajectory stopped, 0.68 eV (22% of the kick). That usually means that the fragment still shares charge with the slab, which r²SCAN exaggerates. Any further loss to the slab is neglected.", "At 3.317 eV much binding remained where the trajectory stopped, 0.56 eV (17% of the kick). That usually means that the fragment still shares charge with the slab, which r²SCAN exaggerates. Any further loss to the slab is neglected."]}, "run_times": ["r²SCAN relaxation in VASP (80 atoms): 1,968 s on 32 vCPUs (Intel Xeon).", "single point in VASP (r²SCAN), 7 runs (79 to 80 atoms): 433 to 1,589 s each on 32 vCPUs (AMD EPYC, Intel Xeon).", "single points of a free atom or molecule in VASP, in several spin states (r²SCAN) (1 atoms): 31 s on 16 vCPUs (AMD EPYC).", "a leg of a r²SCAN trajectory in VASP, 8 runs (80 atoms): 2,055 to 6,929 s each on 32 vCPUs (AMD EPYC, Intel Xeon).", "single points in VASP (r²SCAN, r²SCAN+rVV10, PBEsol, RPBE), 2 runs (79 to 80 atoms): 466 to 581 s each on 32 vCPUs (AMD EPYC, Intel Xeon).", "single points of a free atom or molecule in VASP, in several spin states (r²SCAN, r²SCAN+rVV10, PBEsol, RPBE) (1 atoms): 41 s on 16 vCPUs (AMD EPYC).", "r²SCAN single point in VASP, with Bader's charges by critic2 (80 atoms): 370 s on 32 vCPUs (AMD EPYC)."]}